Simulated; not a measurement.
{"material": "amorphous Hf₀.₆Y₀.₄O₁.₈ on 4H-SiC", "family": "amorphous insulators on GaN and silicon carbide", "design": {"channel": "4H-SiC", "host": "Hf", "guest": "Y", "share": 0.4, "nitrogen": 0}, "what": "one cell of amorphous Hf₀.₆Y₀.₄O₁.₈", "formula": "Hf21Y14O63", "method": "Quenched from the melt with the learned potential PET-MAD, which also gave the vibrations, and relaxed with its cell in r²SCAN (our DFT code). The gap with vibrations is from one snapshot, so its difference from the gap at rest is noisy. A gap is at Γ. It passes over one filled level for every 20 anions, and up to as many empty ones that are spread over fewer than ten atoms. The optical permittivity is from r²SCAN in VASP.", "check_against_measurements": {"summary": "Barriers for holes were compared with 18 photoemission values from three groups, mostly of simple oxides on GaN. A change of insulator within one group's values was 0.63 eV off, against 1.03 eV for predicting no change, but among the metal oxides alone it was hardly better than predicting no change. Barriers for electrons failed the same check (1.6 eV off, no better than no change), and oxynitrides, the interface's own dipole and the other properties are unchecked.", "properties": {"barrier for holes": {"bar": "missed, with an error in a change of 0.63 eV, where 0.5 was allowed and predicting no change gives 1.03", "least_change_taken_as_resolved": "0.65 eV"}}, "failed": {"barrier for electrons": "an error in a change of 1.63 eV, against a bar of 0.50 and 1.60 for predicting no change"}}, "known_limit": "Against 12 measured cases on GaN and SiC, ten of this method's conduction edges were within about 0.8 eV, as often high as low. MgO's was about 3 eV too low, and that of an oxide of Al and Ti 1.5 eV too high. So a change in the barrier for electrons between insulators was no better than predicting none.", "caveats": ["By our own rule, a cell is partly crystallised if its cations' strongest Bragg peak is over half a perfect crystal's. Glassy ones have 0.15 to 0.4 of it, and some lie between.", "The hybrid's gaps of these glasses can miss those of real films by about 2 eV either way. Silica's is 9.9 eV against a measured 8.9 (Afanas'ev and Stesmans, 2000), and MgO's barriers on GaN are 2.3 eV for holes and 0.1 for electrons, against a measured 1.2 and 2.8 (Supardan and colleagues, 2019)."], "quench_ps": 13.8, "partly_crystallised": false, "density_g_cm3": 7.684, "optical_permittivity_zz": 4.083, "gap_ev": {"r2scan": 4.6, "hse06": 5.668, "dielectric_dependent_pbe0": 6.374, "dielectric_dependent_pbe0_with_vibrations": 6.262}, "cations": {"Hf": {"anions_around": 6.286, "median_bond_angstrom": 2.109}, "Y": {"anions_around": 7.143, "median_bond_angstrom": 2.308}}, "largest_force_left_ev_angstrom": 0.032, "structure_from_learned_potential": {"lattice_angstrom": [[10.925, 0.0, 0.0], [0.0, 10.925, 0.0], [0.0, 0.0, 10.925]], "sites_fractional": [["Hf", 0.0893, 0.766, 0.4494], ["Hf", 0.638, 0.092, 0.2737], ["Hf", 0.8932, 0.6517, 0.977], ["Y", 0.4482, 0.1308, 0.5354], ["Y", 0.6485, 0.8749, 0.5038], ["O", 0.3207, 0.9892, 0.2058], ["O", 0.4909, 0.7551, 0.4455], ["Hf", 0.6302, 0.6357, 0.8672], ["O", 0.6642, 0.4711, 0.53], ["O", 0.1788, 0.4807, 0.555], ["O", 0.6092, 0.937, 0.1498], ["O", 0.7198, 0.6951, 0.4967], ["O", 0.5414, 0.7326, 0.7385], ["Hf", 0.3649, 0.8847, 0.3539], ["O", 0.1164, 0.9005, 0.0128], ["O", 0.9488, 0.7201, 0.3438], ["O", 0.7512, 0.977, 0.3676], ["O", 0.9501, 0.4515, 0.7138], ["Y", 0.119, 0.5561, 0.7316], ["O", 0.4584, 0.9181, 0.625], ["Y", 0.1003, 0.4313, 0.0961], ["O", 0.2601, 0.7944, 0.5145], ["Hf", 0.862, 0.5705, 0.2811], ["O", 0.0781, 0.1918, 0.4458], ["Y", 0.177, 0.1001, 0.2886], ["O", 0.8001, 0.2113, 0.3063], ["Y", 0.0896, 0.3878, 0.3995], ["Hf", 0.7392, 0.976, 0.0103], ["O", 0.481, 0.2079, 0.1843], ["O", 0.0046, 0.7039, 0.6054], ["O", 0.3067, 0.4321, 0.7688], ["O", 0.894, 0.4628, 0.9792], ["O", 0.3436, 0.311, 0.424], ["O", 0.2041, 0.7603, 0.2837], ["O", 0.7131, 0.446, 0.2879], ["Y", 0.8103, 0.3121, 0.1317], ["Hf", 0.5858, 0.5901, 0.4057], ["O", 0.5975, 0.0622, 0.9161], ["O", 0.5874, 0.1094, 0.6945], ["O", 0.4859, 0.6528, 0.9971], ["Hf", 0.0427, 0.0768, 0.9872], ["O", 0.2455, 0.6571, 0.0162], ["O", 0.0601, 0.9342, 0.3951], ["O", 0.4147, 0.2348, 0.896], ["Hf", 0.5658, 0.2706, 0.8019], ["Hf", 0.3681, 0.536, 0.9186], ["Y", 0.8289, 0.5733, 0.6048], ["Hf", 0.2197, 0.8179, 0.8882], ["O", 0.5458, 0.4685, 0.8521], ["O", 0.944, 0.0007, 0.6103], ["Hf", 0.3094, 0.6304, 0.1921], ["O", 0.8242, 0.2194, 0.5538], ["O", 0.6382, 0.8275, 0.9356], ["O", 0.4973, 0.3138, 0.6428], ["O", 0.0528, 0.1878, 0.7964], ["O", 0.9092, 0.4849, 0.4423], ["Y", 0.0208, 0.8387, 0.1827], ["Y", 0.4096, 0.0715, 0.0356], ["O", 0.1376, 0.9119, 0.7532], ["O", 0.9708, 0.2465, 0.0244], ["O", 0.3325, 0.4436, 0.0721], ["O", 0.7171, 0.6201, 0.0327], ["O", 0.9563, 0.4096, 0.2301], ["O", 0.7323, 0.1294, 0.1075], ["Hf", 0.3498, 0.4079, 0.5824], ["Y", 0.9372, 0.8444, 0.7424], ["Hf", 0.7298, 0.3256, 0.4399], ["O", 0.985, 0.6269, 0.133], ["O", 0.2844, 0.0317, 0.4539], ["O", 0.1965, 0.5096, 0.2695], ["O", 0.8016, 0.6621, 0.7978], ["O", 0.7245, 0.9109, 0.6985], ["O", 0.203, 0.2816, 0.2145], ["O", 0.7587, 0.2735, 0.8285], ["O", 0.4379, 0.7643, 0.2141], ["O", 0.1229, 0.4052, 0.8927], ["O", 0.2751, 0.2025, 0.6625], ["Hf", 0.5511, 0.9287, 0.7883], ["Hf", 0.5985, 0.7514, 0.1229], ["Hf", 0.9377, 0.3356, 0.8511], ["Y", 0.9094, 0.0808, 0.4206], ["O", 0.3808, 0.9156, 0.8922], ["O", 0.8539, 0.8281, 0.061], ["O", 0.0153, 0.0464, 0.1712], ["O", 0.5887, 0.2168, 0.4133], ["O", 0.4368, 0.5619, 0.5496], ["O", 0.687, 0.6782, 0.2651], ["Hf", 0.2352, 0.2594, 0.8329], ["Hf", 0.3756, 0.3476, 0.2417], ["O", 0.5143, 0.9923, 0.3851], ["Hf", 0.3991, 0.7324, 0.6171], ["O", 0.2934, 0.6751, 0.7731], ["Y", 0.7971, 0.1033, 0.7119], ["Y", 0.1427, 0.0593, 0.606], ["O", 0.217, 0.137, 0.9755], ["O", 0.8859, 0.0132, 0.8899], ["O", 0.039, 0.7041, 0.865], ["O", 0.4496, 0.5203, 0.2807]]}, "structure_after_r2scan": {"lattice_angstrom": [[10.907, 0.193, 0.047], [0.193, 10.876, 0.09], [0.047, 0.09, 10.936]], "sites_fractional": [["Hf", 0.0941, 0.7595, 0.4506], ["Hf", 0.6346, 0.0958, 0.2717], ["Hf", 0.8914, 0.6528, 0.9799], ["Y", 0.4429, 0.1333, 0.5344], ["Y", 0.6511, 0.8745, 0.5009], ["O", 0.3195, 0.9874, 0.2027], ["O", 0.492, 0.7596, 0.4469], ["Hf", 0.6302, 0.6344, 0.8678], ["O", 0.6642, 0.4724, 0.5335], ["O", 0.1779, 0.4948, 0.5521], ["O", 0.6008, 0.9439, 0.1442], ["O", 0.7242, 0.6923, 0.4889], ["O", 0.5455, 0.7353, 0.7359], ["Hf", 0.3665, 0.8866, 0.3536], ["O", 0.1167, 0.8954, 0.0167], ["O", 0.9538, 0.7167, 0.3459], ["O", 0.7517, 0.9782, 0.3663], ["O", 0.9557, 0.4482, 0.7134], ["Y", 0.1176, 0.5575, 0.7357], ["O", 0.4565, 0.9236, 0.6248], ["Y", 0.1014, 0.4336, 0.0974], ["O", 0.2573, 0.8052, 0.5221], ["Hf", 0.8639, 0.5723, 0.286], ["O", 0.0747, 0.1894, 0.4425], ["Y", 0.171, 0.0991, 0.2818], ["O", 0.7946, 0.2123, 0.3057], ["Y", 0.0957, 0.3863, 0.4024], ["Hf", 0.7375, 0.9799, 0.0098], ["O", 0.4786, 0.2052, 0.1843], ["O", 0.0049, 0.7033, 0.6076], ["O", 0.3025, 0.4329, 0.767], ["O", 0.8952, 0.4628, 0.9821], ["O", 0.335, 0.3164, 0.4282], ["O", 0.209, 0.7553, 0.2888], ["O", 0.7134, 0.4528, 0.2944], ["Y", 0.8129, 0.3146, 0.1337], ["Hf", 0.5873, 0.592, 0.4041], ["O", 0.5992, 0.0678, 0.9096], ["O", 0.5882, 0.1095, 0.6898], ["O", 0.4845, 0.6532, 0.9952], ["Hf", 0.043, 0.0727, 0.9819], ["O", 0.2459, 0.6546, 0.0164], ["O", 0.0596, 0.9289, 0.3913], ["O", 0.4127, 0.2376, 0.8968], ["Hf", 0.5649, 0.2673, 0.8009], ["Hf", 0.3718, 0.5316, 0.918], ["Y", 0.8298, 0.5703, 0.6055], ["Hf", 0.2261, 0.8179, 0.8923], ["O", 0.5468, 0.4672, 0.8513], ["O", 0.9479, 0.9995, 0.6094], ["Hf", 0.3143, 0.6294, 0.1911], ["O", 0.8196, 0.2163, 0.5519], ["O", 0.6391, 0.8295, 0.9337], ["O", 0.4939, 0.315, 0.6426], ["O", 0.0508, 0.1852, 0.8004], ["O", 0.9132, 0.4846, 0.4445], ["Y", 0.0178, 0.8374, 0.1857], ["Y", 0.4119, 0.0699, 0.0375], ["O", 0.1375, 0.9122, 0.7602], ["O", 0.9683, 0.2419, 0.025], ["O", 0.3407, 0.4424, 0.0742], ["O", 0.7153, 0.6185, 0.0329], ["O", 0.9581, 0.4071, 0.2332], ["O", 0.7317, 0.1326, 0.1061], ["Hf", 0.3494, 0.4176, 0.5817], ["Y", 0.938, 0.842, 0.7427], ["Hf", 0.7221, 0.3239, 0.4405], ["O", 0.9848, 0.6246, 0.1345], ["O", 0.2833, 0.0352, 0.447], ["O", 0.2024, 0.5065, 0.2673], ["O", 0.8019, 0.6579, 0.7996], ["O", 0.7279, 0.9092, 0.6947], ["O", 0.2047, 0.2812, 0.2138], ["O", 0.7583, 0.2749, 0.8252], ["O", 0.4393, 0.7628, 0.2137], ["O", 0.1217, 0.4004, 0.8956], ["O", 0.2731, 0.1951, 0.6638], ["Hf", 0.553, 0.9313, 0.7848], ["Hf", 0.5978, 0.7548, 0.1191], ["Hf", 0.9364, 0.3351, 0.8533], ["Y", 0.909, 0.0789, 0.4191], ["O", 0.3835, 0.9158, 0.8928], ["O", 0.8479, 0.8268, 0.0659], ["O", 0.0115, 0.044, 0.1688], ["O", 0.5805, 0.2224, 0.4097], ["O", 0.4373, 0.5677, 0.5497], ["O", 0.687, 0.6836, 0.2626], ["Hf", 0.2344, 0.2554, 0.8323], ["Hf", 0.3736, 0.348, 0.245], ["O", 0.5135, 0.9945, 0.3828], ["Hf", 0.4, 0.7378, 0.6199], ["O", 0.2968, 0.6754, 0.7745], ["Y", 0.7985, 0.102, 0.7114], ["Y", 0.1459, 0.0523, 0.6031], ["O", 0.2172, 0.1314, 0.975], ["O", 0.8855, 0.0093, 0.8889], ["O", 0.037, 0.7019, 0.8685], ["O", 0.4521, 0.5172, 0.2843]]}, "run_times": ["r²SCAN and HSE06 on the channel's crystal in our DFT code (8 atoms): 8 s on 16 vCPUs (Intel Xeon).", "melt, quench and vibrations of the glass with PET-MAD, 6 runs (98 atoms): 840 to 2,574 s each on 4 vCPUs (AMD EPYC, Intel Xeon).", "r²SCAN relaxation of the glass in our DFT code, 6 runs (98 atoms): 110 to 1,325 s each on 16 vCPUs (AMD EPYC, Intel Xeon).", "levels of the glass in our DFT code, once with HSE06 and twice with dielectric-dependent PBE0, 6 runs (98 atoms): 412 to 1,794 s each on 16 vCPUs (AMD EPYC, Intel Xeon).", "melt and quench of the insulator on the channel with PET-MAD, 10 runs (278 atoms): 1,078 to 1,983 s each on 16 vCPUs (AMD EPYC).", "r²SCAN relaxation of the stack in our DFT code, 10 runs (374 atoms): 321 to 508 s each on 16 vCPUs (Intel Xeon)."]}